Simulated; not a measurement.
{"formula": "ZnBeS2", "space_group": "P-4m2", "property": "spin–orbit splittings at the band edges", "method": {"name": "r²SCAN with spin–orbit coupling", "program": "dft", "known_error": "In our tests on 11 semiconductors with no atom heavier than tellurium, r²SCAN's split-off energies were typically 5% under the measured ones (in Carrier and Wei, arXiv:cond-mat/0403409), while its gaps are usually too narrow, and its spin splittings have had only one test against measurement (Sakano et al., arXiv:1205.3005)."}, "notes": ["The bands, and so the gap, were made self-consistent with spin–orbit coupling, with no atom moved.", "The remaining notes are on the crystal's structure and ground state.", "The gap in r²SCAN is typically 20 to 30% too narrow, by our tests."], "values": {"r²SCAN_gap_without_the_coupling_eV": 3.52, "r²SCAN_gap_with_the_coupling_eV": 3.49, "valence_top_at": "Γ", "conduction_bottom_at": "M", "valence_spin_splitting_meV": 0, "valence_spin_splitting_coefficient_α_eV_Å": "under 0.05", "conduction_spin_splitting_meV": 0, "conduction_spin_splitting_coefficient_α_eV_Å": "under 0.05"}, "structure": {"cell": {"a": 3.608, "c": 5.189}, "sites": [["Zn", "1a", 0, 0, 0], ["Be", "1c", 0.5, 0.5, 0.5], ["S", "2g", 0, 0.5, 0.2772]], "relaxed_in": "r²SCAN", "starting_structure": "a calculated one from the Open Quantum Materials Database"}, "ground_state": {"method": "r²SCAN", "program": "dft", "energy_above_hull_meV_per_atom": 32, "magnetic_order": "none"}, "notes_on_the_results": {"notes": ["Without the coupling, neither edge is a threefold level that lies clear of the other bands, so no split-off energy is given.", "Spins at the valence edge: the band's two branches lie within 1 meV of each other. Near Γ they have no splitting that is linear in k, or one with a coefficient under 0.05 eV Å. The fit gives about 0.016, which is too small to be resolved here.", "Spins at the conduction edge: the band's two branches lie within 1 meV of each other. Near M they have no splitting that is linear in k, or one with a coefficient under 0.05 eV Å. The fit gives about 0.022, which is too small to be resolved here."]}, "run_times": {"this_property": ["r²SCAN+SOC single point with band energies (4 atoms, 150 k-points, with a search for the band edges over many further k-points): 23 s on 4 vCPUs (Intel Xeon)."]}}